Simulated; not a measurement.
{"material": "amorphous Sn₅₀Al₃₁In₁₉ oxide", "family": "amorphous oxide semiconductors", "design": {"base": "Sn", "second": "Al", "second_percent": 31, "third": "In", "third_percent": 19, "fourth": null, "fourth_percent": 0}, "nominal_atomic_percent": {"Al": 11.27, "In": 6.91, "O": 63.64, "Sn": 18.18}, "method": "The learned potential PET-MAD-S 1.6 cooled 6 melts of about 99 atoms (starting temperature 3300 to 3900 K) at 72 to 85 K/ps, with its pressure corrected to DFT's, to 45% of their starting temperature, and then to 300 K in a few ps. r²SCAN+rVV10 then relaxed each glass's atoms and volume at 0 K. Springs kept the hot anions from pairing. So fast a quench leaves more disorder than a real glass has, and the composition may really crystallise or unmix. VASP then calculated the cells in r²SCAN+rVV10 at one k-point, without spin. A cell counts as relaxed if no force is over 0.15 eV/Å. A learned potential proposes how the ions follow a strain or a field, and directions in which it slides are pinned. That can leave one cell's modulus a fifth too high. The moduli are Voigt's averages, an upper bound. Neighbours are counted within 1.32 times the cation's usual distance to its three nearest anions, and their means are over the cations. The mean bond length averages each kind of bond's median. The formation energy is from the elements' crystals and molecules, whose runs had their own cutoff and k-meshes, with no correction. The electrons' responses are plain r²SCAN's. The spectrum is of independent electrons on a finer mesh, with the empty bands raised by HSE06's shift. Tauc's line is fitted where α is 30,000 to 200,000 per cm, and no gap is given where it ends well below the cells' lowest transitions. The index is at 633 nm, from ε∞ in a finite field, with that spectrum's dispersion.", "check_against_measurements": {"summary": "Against measurements on dense films and bulk glasses of oxides and oxynitrides, this method's mean error, and its root-mean-square error in a change, were: density 1% low and 5% (45 cases); Young's modulus 18% low and 21% (29 cases); index 1% high and 3% (34 cases); dielectric constant κ 3% low and 37% (76 cases); Tauc gap 13% low and 23% (31 cases, and 1 with no value). Over amorphous materials of all sorts, they were 1% high and 2% for 50 bond lengths, and 1% high and 13% for 53 coordination numbers. No formation energy or thermal conductivity was compared.", "properties": {"density": {"bar": "met", "least_change_taken_as_resolved": "12%"}, "Young's modulus": {"bar": "missed, with an error in a change of 21% (23% among films), against a bar of 11% and 64% for predicting no change", "least_change_taken_as_resolved": "26%"}, "refractive index": {"bar": "missed, with an error in a change of 4.1% among films, against a bar of 3.5% and 19% for predicting no change", "least_change_taken_as_resolved": "7%"}, "dielectric constant κ": {"bar": "missed, with an error in a change of 37% (45% among films), against a bar of 15% and 90% for predicting no change", "least_change_taken_as_resolved": "57%"}, "mean bond length": {"bar": "missed, with an error in a change of 2.7% among films, against a bar of 2% and 22% for predicting no change", "least_change_taken_as_resolved": "4%"}, "mean coordination number": {"bar": "missed, with an error in a change of 13% (15% among films), against a bar of 10% and 69% for predicting no change", "least_change_taken_as_resolved": "17%"}}}, "density_g_per_cm3": {"mean": 5.856, "standard_error": 0.038, "cells": 6}, "youngs_modulus_gpa": {"mean": 136.431, "standard_error": 5.211, "cells": 6}, "refractive_index": {"mean": 1.971, "standard_error": 0.011, "cells": 4}, "static_dielectric_constant": {"mean": 13.127, "standard_error": 0.384, "cells": 4}, "mean_coordination": {"mean": 5.523, "standard_error": 0.067, "cells": 6}, "mean_bond_length_angstrom": {"mean": 2.022, "standard_error": 0.004, "cells": 6}, "formation_energy_ev_per_atom": {"mean": -2.169, "standard_error": 0.011, "cells": 6}, "reuss_lower_bound_on_youngs_modulus_gpa": 125.127, "neighbours": {"Al": {"O": {"number": 4.716, "median_distance_angstrom": 1.827}}, "In": {"O": {"number": 5.829, "median_distance_angstrom": 2.154}}, "O": {"Al": {"number": 0.836, "median_distance_angstrom": 1.827}, "In": {"number": 0.632, "median_distance_angstrom": 2.154}, "Sn": {"number": 1.688, "median_distance_angstrom": 2.069}}, "Sn": {"O": {"number": 5.907, "median_distance_angstrom": 2.069}}}, "notes_on_the_results": {"remarks": ["HSE06's highest filled and lowest empty levels at Γ, which may be a defect's, lie 2.72, 2.85, 2.93, 2.55 eV apart in the cells. It puts the six levels on each side of the gap 1.15 eV further apart, on average, than r²SCAN does.", "No Tauc gap is given, since the fitted line ends below the cells' lowest transitions.", "The cells' own indices are 1.993, 1.949, 1.955, 1.988, and those cells' mean density is 5.850 g/cm³."]}, "run_times": ["melt and quench on the learned potential PET-MAD-S 1.6 (with VASP's single points, to correct its pressure), 6 runs (99 atoms): 1,876 to 4,034 s each on 16 vCPUs (AMD EPYC, Intel Xeon).", "r²SCAN+rVV10 relaxation in VASP, 6 runs (99 atoms): 344 to 1,403 s each on 16 vCPUs (AMD EPYC).", "r²SCAN response to a field in VASP, 4 runs (99 atoms): 2,293 to 3,090 s each on 16 vCPUs (AMD EPYC).", "r²SCAN+rVV10 force constants in VASP, 4 runs (99 atoms): 1,146 to 1,672 s each on 16 vCPUs (AMD EPYC).", "r²SCAN+rVV10 elastic constants in VASP, 6 runs (99 atoms): 1,008 to 1,868 s each on 16 vCPUs (AMD EPYC).", "HSE06 levels in VASP, 4 runs (99 atoms): 242 to 303 s each on 16 vCPUs (AMD EPYC).", "r²SCAN optical spectrum in VASP, 4 runs (99 atoms): 1,478 to 4,275 s each on 16 vCPUs (AMD EPYC)."]}